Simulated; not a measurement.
{"formula": "Sr2Ca4Sb3F2", "space_group": "I4/mmm", "property": "orbital make-up of the electronic states", "method": {"name": "r²SCAN+rVV10, with Löwdin's projections of the states", "program": "our DFT code", "known_error": "In our tests on 61 crystals, our DFT code and VASP agreed within 0.05 eV on a centre and 1 point on a share nine times in ten, but another choice of orbitals often changes a share by 10 to 60% of itself, and typically moves a centre by 0.1 eV, or by 0.3 for an early metal's d and 0.7 for a metal's p."}, "notes": ["Our DFT code projects the states on free atoms' orbitals, made orthogonal by Löwdin's method, and our own script averages over energy, so counts and shares are approximate.", "A shell's centre is the mean energy of the middle 80% of its filled states, over all its element's atoms, and its marks are the means around their 10% and 90% points. Its count includes its share of the bonds, so a formally empty shell has one too.", "What a shell has below the lowest energy that is counted, as in the 2s bands of N, O and F, is left out, so its count can be short.", "Energies are from the Fermi level, and states are counted down to −12 eV, or −17 for Sb 5s. A shell may have gaps between its marks, so its centre is a mean and needn't be a level. Weight in a distant band can pull a mark far out, and the centre too.", "Densities of states are of both spins, and are converged to about 5%, except beside narrow peaks and in dips. Those at the Fermi level are averaged over about 0.1 eV, so beside a steep edge they take in its tail.", "The rest of the states lies in shells that aren't named, such as most elements' outer s, or in no orbital, as between the atoms. Most metals' empty p shells aren't projected on, so their neighbours' counts and shares take in part of that weight.", "The empty d shells of Sr and Ca are projected on for the shares, and not for the counts.", "The d shells of Sr and Ca are wide enough to take in part of the neighbours' states, so their weight at the Fermi level can be too high.", "These states are calculated without spin–orbit coupling, which would split Sb 5p."], "structure": {"cell": {"a": 4.806, "c": 25.475}, "sites": [["Sr", "4e", 0, 0, 0.3017], ["Ca", "8g", 0, 0.5, 0.0794], ["Sb", "2a", 0, 0, 0], ["Sb", "4e", 0, 0, 0.1691], ["F", "4e", 0, 0, 0.4058]], "relaxed_in": "r²SCAN+rVV10", "starting_structure": "a calculated one from the Alexandria database"}, "values": {"filled_shells": {"Sb 5s": {"electrons_per_atom": 1.8, "centre_eV": -10.13, "lower_mark_eV": -10.6, "upper_mark_eV": -9.4}, "Sb 5p": {"electrons_per_atom": 5.0, "centre_eV": -3.25, "lower_mark_eV": -4.3, "upper_mark_eV": -2.5}, "F 2p": {"electrons_per_atom": 5.8, "centre_eV": -9.02, "lower_mark_eV": -9.3, "upper_mark_eV": -8.8}}, "states_at_the_fermi_level_per_eV_per_atom": 0.45, "mean_states_per_eV_per_atom_in_ranges_from_the_fermi_level": {"−1.5 to 0 eV": 0.061, "−0.3 to 0 eV": 0.25, "0 to 0.3 eV": 0.76, "0 to 1.5 eV": 0.84}, "shares_at_the_fermi_level_percent": {"Ca 3d": 50, "Sr 4d": 35, "Sb 5p": 3, "F 2p": 1, "the rest": 11}, "states_at_the_fermi_level_per_eV_per_atom_of_its_element": {"Sr 4d": 0.87, "Ca 3d": 0.62, "Sb 5s": 0.002, "Sb 5p": 0.045, "F 2p": 0.028}}, "ground_state": {"method": "r²SCAN+rVV10", "program": "our DFT code", "energy_above_hull_meV_per_atom": 57, "magnetic_order": "none"}, "notes_on_the_results": {"notes": ["Within 1.5 eV of the Fermi level the density of states, per eV and atom and averaged over about 0.1 eV, is highest (1.26) at the upper end of that range. Unaveraged, it is under 0.002, as in a gap or a very light band, from about −2.03 to −0.58 eV."]}, "run_times": {"this_property": ["Our DFT code, r²SCAN+rVV10 single point with density of states, 2 runs (11 atoms, 8×8×8 k-mesh, 14×14×14 k-mesh for the density of states): 31 to 35 s each on 16 vCPUs (AMD EPYC).", "Of these, the runs added for the analysis of the shells (methods run: r²SCAN+rVV10) used 8.3 vCPU-minutes.", "Of these, the runs added for the analysis of the Fermi level (methods run: r²SCAN+rVV10) used 9.3 vCPU-minutes.", "A calculation may also rest on runs that weren't added for it."]}}